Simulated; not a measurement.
{"formula": "Ru4IrGa5", "space_group": "P4/mmm", "property": "relaxed structure and formation energy", "method": {"name": "r²SCAN", "program": "dft", "known_error": "On alloys and other crystals with few anions or none in our tests, it missed measured formation enthalpies by 0.05 eV per atom and volumes by 1.5% on average. Its competing phases and elements may have used any of our builds. Put on one zero, their energies agreed within 0.13 meV per atom in nine of ten, but about one magnetic run in fifty ended in another state."}, "notes": ["A learned potential took the relaxation's first steps, and DFT finished it. No distortion of lower symmetry was looked for, except any that an order of spins or orbitals brings, so the crystal may be unstable against one.", "The values with spin–orbit coupling rest on a further run, with no atom moved and the spins started along c. All the others leave it out.", "The hull is built from a list of measured and predicted phases of these elements, in the same method. Most of those were relaxed by a learned potential and then loosely by DFT, which in a few left the potential's cell as it was.", "In our tests the cohesive energies of 22 transition metals missed by 0.4 eV per atom on average, and a compound carries its elements' errors in proportion.", "The states at the Fermi level are averaged over about 0.1 eV.", "A label such as Ru1 counts that element's sites, in the structure's order.", "The formation energy is relative to hcp Ru, fcc Ir and α-Ga.", "Our list of phases has no other structure of this formula, so none was compared."], "caution": "Some of these results are doubtful; see the notes after them.", "values": {"formation_energy_eV_per_atom": -0.368, "energy_above_hull_meV_per_atom": 14, "cohesive_energy_eV_per_atom": 5.02, "band_gap_eV": 0.0, "states_at_fermi_level_per_eV_per_atom": 0.69, "unenhanced_sommerfeld_coefficient_mJ_per_K2_per_mol_of_atoms": 1.63, "density_g_per_cm3": 11.6, "volume_Å3_per_atom": 13.53, "magnetic_order": "ferromagnetic", "kind_of_order_is_decided_in_this_method": false, "formation_energy_with_spin_orbit_eV_per_atom": -0.36, "band_gap_with_spin_orbit_eV": 0.0, "states_at_fermi_level_with_spin_orbit_per_eV_per_atom": 0.7, "dimensions_of_bonding": 3, "is_polar": false, "nearest_neighbours_Å": {"Ru–Ga": 2.57, "Ir–Ga": 2.63}, "neighbours": {"Ru1": "8 Ga (4 at 2.57 and 4 at 2.60 Å), 5 Ru at 3.00 Å and 1 Ir at 3.02 Å", "Ru2": "8 Ga (4 at 2.59 and 4 at 2.60 Å) and 6 Ru at 3.00 Å", "Ir": "8 Ga at 2.63 Å, 4 Ir at 3.00 Å and 2 Ru at 3.02 Å", "Ga1": "8 Ru at 2.60 Å and 6 Ga (2 at 2.99 and 4 at 3.00 Å)", "Ga2": "4 Ru at 2.57 Å, 4 Ir at 2.63 Å and 5 Ga (1 at 2.97 and 4 at 3.00 Å)", "Ga3": "8 Ru (4 at 2.59 and 4 at 2.60 Å) and 6 Ga (1 at 2.97, 1 at 2.99 and 4 at 3.00 Å)"}, "lowest_mixture_of_other_formulas": [{"formula": "RuGa2", "space_group": "Fddd", "share_of_atoms": 0.45, "formation_energy_eV_per_atom": -0.439, "structure_is_from": "the Materials Project"}, {"formula": "RuIrGa2", "space_group": "Fm-3m", "share_of_atoms": 0.4, "formation_energy_eV_per_atom": -0.46, "structure_is_from": "the Materials Project"}, {"formula": "Ru", "share_of_atoms": 0.15}], "energy_above_that_mixture_meV_per_atom": 14}, "structure": {"cell": {"a": 3, "c": 15.034}, "sites": [["Ru", "2g", 0, 0, 0.2006], ["Ru", "2g", 0, 0, 0.4003], ["Ir", "1a", 0, 0, 0], ["Ga", "1d", 0.5, 0.5, 0.5], ["Ga", "2h", 0.5, 0.5, 0.1038], ["Ga", "2h", 0.5, 0.5, 0.3011]], "relaxed_in": "r²SCAN", "before_relaxation": {"source": "a calculated one from the Alexandria database", "space_group": "P4/mmm", "cell": {"a": 3.033, "c": 15.191}, "sites": [["Ru", "2g", 0, 0, 0.2007], ["Ru", "2g", 0, 0, 0.4003], ["Ir", "1a", 0, 0, 0], ["Ga", "1d", 0.5, 0.5, 0.5], ["Ga", "2h", 0.5, 0.5, 0.1034], ["Ga", "2h", 0.5, 0.5, 0.3004]]}}, "notes_on_the_results": {"notes": ["The magnetic order is undecided, since the lowest states are too close to rank with confidence. DFT often gives a metal weak moments that the real one lacks, so this one's may not be real.", "Spin–orbit coupling takes its largest spin moment from 0.18 to 0.09 μB."]}, "run_times": {"relaxation_and_ground_state": ["The learned potential PET-MAD, first guess at the structure, which DFT may not use (10 atoms): 16 s on 4 vCPUs (AMD EPYC).", "r²SCAN single point, 7 runs (10 atoms): from 12 s (288 k-points, light settings) to 25 s (288 k-points, spin-polarised, light settings) on 4 vCPUs (AMD EPYC), summing to 2.1 min.", "r²SCAN single point, 13 runs (spin-polarised): from 12 s to 78 s (both of those: 20 atoms, 144 k-points, light settings) on 16 vCPUs, summing to 5.6 min.", "r²SCAN relaxation (10 atoms, 324 k-points, 4 steps): 8 s on 16 vCPUs (AMD EPYC).", "r²SCAN single point with band energies (10 atoms, 676 k-points, bands at 169 k-points, spin-polarised): 21 s on 16 vCPUs (AMD EPYC).", "r²SCAN single point with density of states (10 atoms, 162 k-points, 1,296-point k-mesh for the density of states, spin-polarised): 17 s on 16 vCPUs (AMD EPYC).", "r²SCAN+SOC single point with density of states (10 atoms, 162 k-points, 1,296-point k-mesh for the density of states): 41 s on 16 vCPUs (AMD EPYC).", "Together these used 2.0 vCPU-hours."]}}